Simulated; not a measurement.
{"formula": "SrRuTaO6", "space_group": "P312", "property": "piezoelectric response", "method": {"name": "r²SCAN, from the Berry phases and stresses of strained cells, the Born charges and the vibrations at Γ, at 0 K, with those charges from Berry phases, and with the electronic permittivity in HSE06, in its magnetic order and averaged over that order's domains", "program": "dft", "known_error": "In our tests of r²SCAN on three crystals like wurtzite, d₃₃ was 2 to 20% from the measured one, and a soft crystal's coefficients, or those whose electrons' and atoms' parts largely cancel, can be much further off; none of those tests was on a magnet."}, "notes": ["Perturbation theory here doesn't take r²SCAN with spin, so the electronic permittivity, on which k² and g rest in part, is HSE06's. In our tests HSE06's electronic permittivity was 5% below the measured one in MnO, and 7 to 25% below PBEsol+U's in four oxides.", "The coefficients are the independent ones of one structural domain, in Voigt's notation, with x along a and y in the plane of a and b. e is for a held strain, and d for a free crystal. Both change sign in the inverted crystal.", "The values leave out spin–orbit coupling.", "The remaining notes are on the crystal's structure and ground state.", "The magnetic orders were compared without spin–orbit coupling, which is strong on Ru, and can change which is lowest.", "r²SCAN can choose the wrong magnetic order, or give one to a crystal that really has none."], "caution": "The crystal's structure or ground state is in some doubt; see the notes after the results.", "values": {"largest_longitudinal_e_C_per_m2": 0.4, "largest_longitudinal_d_pC_per_N": 4.2, "largest_shear_d_pC_per_N": 9.2, "size_of_hydrostatic_d_pC_per_N": 0.0, "largest_longitudinal_g_mV_m_per_N": 19.2, "largest_thickness_coupling_k2_percent": 0.3, "largest_shear_thickness_coupling_k2_percent": 1.6, "largest_clamped_film_e31f_C_per_m2": 0.62, "largest_harvesting_figure_GPa": 1.8, "e_C_per_m2": {"e14": 0.06, "e22": -0.4}, "d_pC_per_N": {"d14": 5.0, "d22": -4.2}, "elastic_constants_GPa": {"C11": 227, "C12": 112, "C13": 63.3, "C33": 106, "C44": 40.5, "C15": 16.4}}, "structure": {"cell": {"a": 5.239, "c": 5.355}, "sites": [["Sr", "1a", 0, 0, 0], ["Ru", "1d", "1/3", "2/3", 0.5], ["Ta", "1f", "2/3", "1/3", 0.5], ["O", "6l", 0.0046, 0.3794, 0.297]], "relaxed_in": "r²SCAN", "starting_structure": "a calculated one from the Alexandria database"}, "ground_state": {"method": "r²SCAN", "program": "dft", "energy_above_hull_meV_per_atom": 51, "magnetic_order": "antiferromagnetic"}, "notes_on_the_results": {"notes": ["The longitudinal e is largest in size along the lattice's [1 −1 0], at −0.40 C/m². Of that, +0.04 comes from the electrons with the atoms held, and −0.44 from the atoms' shifts, to which the vibration at 235 cm⁻¹ (66% O and 29% Ta, by kinetic energy) gives −0.58.", "A plate's most nearly longitudinal thickness vibration has a coupling k² of up to 0.3%, with the plate's normal along the lattice's [1 −1 0]. Along it, the static permittivity with the cell held is 24.6, and the stiffness against stretching is 227 GPa. A shear thickness vibration's k² is up to 1.6%, with the normal along (x, y, z) = (0.93, 0.00, 0.38). Its motion is along (x, y, z) = (0.00, 1.00, 0.00), with an e of 0.37 C/m² in size and a stiffness at zero field of 43.2 GPa. The static permittivity along that normal is 22.3.", "In a film that its substrate holds in the plane, the transverse coefficient e₃₁,f, which is the charge on its faces for a stretch in the plane, is up to 0.62 C/m² in size, with the film's normal along the lattice's [1 −1 0]. With that normal, e₃₁,f is +0.62 C/m² for a stretch along (x, y, z) = (0.49, 0.85, 0.18), against +0.10 for one across that. Of the +0.62, −0.09 comes from the electrons with the atoms held, and +0.71 from the atoms' shifts, to which the vibration at 235 cm⁻¹ (66% O and 29% Ta, by kinetic energy) gives +0.79. The harvesting figure e₃₁,f²/ε is up to 1.8 GPa, with the normal along the lattice's [1 −1 0], where the film's relative permittivity is 24.6.", "In size, the largest longitudinal d is 4.2 pC/N, along the lattice's [1 −1 0]. The largest voltage coefficient g of a plate with electrodes on its faces, which is d over the free crystal's permittivity, both along its normal, is 19.2 mV m/N, along the lattice's [1 −1 0]. The largest shear coefficient of any cut is 9.2 pC/N in size, with the field along (x, y, z) = (0.96, 0.00, 0.26), and the shear in a plane that contains the field. The crystal isn't polar, so an equal pressure on all sides gives no polarisation.", "For comparison, the crystal was relaxed again and calculated wholly in PBEsol, with a U of 3.5 eV on Ru. Its volume there is 1.1% smaller. Its gap on the k-mesh is then 1.65 eV. That gives a largest longitudinal e of 0.36 C/m² and d of 4.0 pC/N. That relaxation, and any run in PBEsol with phonons or Berry phases, count in this record's times, but not in its values.", "The remaining notes are on the crystal's structure and ground state.", "A non-collinear magnetic order, of which none was calculated, is likely to be lower.", "Without a U, the gap in r²SCAN of a compound with moments on an open d shell can be several times too narrow."]}, "run_times": {"this_property": ["r²SCAN finite-difference Γ-point phonons with their ground state (18 atoms, 72 k-points, spin-polarised): 5.2 min on 16 vCPUs (Intel Xeon).", "r²SCAN single point with Berry-phase polarisation, 37 runs (18 atoms, spin-polarised): from 11 s to 47 s (both of those: 96 k-points) on 16 vCPUs, summing to 15 min.", "HSE06 single point (18 atoms, 24 k-points, spin-polarised): 51 s on 16 vCPUs (Intel Xeon).", "HSE06 DFPT permittivity and Born charges with their ground state (18 atoms, 24 k-points, further k-points of its own for the field's response, spin-polarised): 2.2 min on 32 vCPUs (AMD EPYC).", "PBEsol+U single point (18 atoms, 36 k-points, spin-polarised): 16 s on 4 vCPUs (Intel Xeon).", "PBEsol+U single point (18 atoms, 144 k-points, spin-polarised): 16 s on 16 vCPUs (Intel Xeon).", "PBEsol+U relaxation (18 atoms, 36 k-points, spin-polarised, 5 steps): 13 s on 16 vCPUs (Intel Xeon).", "PBEsol+U single point with band energies, 3 runs (18 atoms, 144 k-points, spin-polarised): from 27 s (bands at 28 k-points) to 35 s (bands at 21 k-points) on 16 vCPUs, summing to 90 s.", "PBEsol+U DFPT Γ-point phonons, permittivity and Born charges with their ground state (18 atoms, 72 k-points, further k-points of its own for the field's response, spin-polarised): 71 s on 16 vCPUs (AMD EPYC).", "PBEsol+U single point with Berry-phase polarisation, 9 runs (18 atoms, 175 k-points, spin-polarised): 11 to 29 s each on 16 vCPUs, summing to 3.2 min.", "Together these used 8.6 vCPU-hours."]}}